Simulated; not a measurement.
{"formula": "SrMg3SiN4", "space_group": "I4_1/a", "property": "the band gap in LAK, TASK, mTASK or HLE17, semilocal stand-ins for a hybrid", "method": {"name": "a meta-GGA made for gaps, starting from the crystal as relaxed in r²SCAN", "program": "VASP 6.6.1", "settings": {"functional": "HLE17"}, "run_in": "HLE17", "in_general": "Each meta-GGA is self-consistent on the ground state's structure and magnetic order, without spin–orbit coupling. Against measured gaps, our mean signed errors for s–p semiconductors and for insulators over 4.5 eV were: TASK +0.1 and −0.5 eV, mTASK +0.4 and +0.5, LAK −0.2 and −2.4, HLE17 −0.3 and −1.7, and r²SCAN −0.6 and −2.5. All were low for oxides with empty d shells, and TASK averaged −0.7 in oxides and fluorides. VASP gives the levels, and our own scripts find the band edges. Any check in GPAW calls Libxc through a wrapper of our own for LAK and HLE17, and makes some of its PAW files afresh.", "caveats": ["HLE17's authors scaled its exchange and correlation empirically, partly to match semiconductors' measured band gaps, and this crystal may have been among those used."]}, "structure": {"origin_choice": 2, "cell": {"a": 11.519, "c": 13.543}, "sites": [["Sr", "16f", 0.2393, 0.0113, 0.3248], ["Mg", "16f", 0.0032, 0.3898, 0.8204], ["Mg", "16f", 0.0213, 0.4104, 0.5604], ["Mg", "16f", 0.0264, 0.4044, 0.0621], ["Si", "16f", 0.0358, 0.427, 0.3064], ["N", "16f", 0.0436, 0.096, 0.4171], ["N", "16f", 0.0531, 0.0767, 0.2001], ["N", "16f", 0.0804, 0.0749, 0.6856], ["N", "16f", 0.0934, 0.086, 0.9485]], "relaxed_in": "r²SCAN", "starting_structure": "a measured one from the Crystallography Open Database"}, "values": {"band_gap_in_HLE17_in_eV": 3.16, "excess_of_the_least_direct_gap_over_the_band_gap_in_HLE17_in_eV": 0.29}, "notes_on_the_results": {"notes": ["Band gap in HLE17, by VASP, on the structure that r²SCAN gave: 3.16 eV, indirect, from a point near k = (0, 0, 0.83) to Γ. The least direct gap is 3.45 eV, at Γ. Here k is in the reciprocal axes of the conventional cell.", "Band gap in r²SCAN itself, by our DFT code in the ground state: 3.16 eV, indirect, from a point near k = (0, 0, 0.83) to Γ."]}, "run_times": {"this_calculation": ["VASP, HLE17 ground state and band-edge search (72 atoms, 16 k-points): 2.8 h on 16 vCPUs (AMD EPYC)."]}}